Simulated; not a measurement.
{"film": "amorphous In–Ga–Zn oxide (In:Ga:Zn = 4:1:1)", "defect": "two H in an oxygen vacancy", "method": "Plane-wave PAW DFT in VASP 6.6.1, with the potentials In_d, Ga_d_GW, Zn, O and H, at 450 eV, in a periodic amorphous cell of about 72 metal atoms, made self-consistent at the one k-point (¼, ¼, ¼). Each run begins with a rough one in PBEsol, which in a charged cell gives a BRMIX warning, as it starts from neutral atoms. Every run is a single point at a structure that r²SCAN relaxed in our DFT code, in a cell that a learned potential had quenched. A defect's structure is a minimum from a search about one site. It needn't be the lowest there, nor its charge the stable one. The cell has one defect for about 100 O, and a uniform background cancels any charge. Its O are matched to the perfect film's by the least movement, which also names any vacant site, and a distance from the defect is from the nearest of that site and its H. r²SCAN and LAK are meta-GGAs, and HSE06 is a screened hybrid. A shift is a core electron's binding energy, as XPS sees it, less its element's mean in the perfect cell. An initial-state shift has no hole, and is that of the depth of r²SCAN's 1s level, for the metals too. A shift with the hole comes from the cost in total energy of taking an electron from one atom's O 1s, In 3d, Ga 2p or Zn 2p shell and out of the cell, while the valence electrons relax, without spin, and the atoms and the other core electrons are held. That cost less the 1s level's depth is set against its mean over eight O, or two atoms of that metal, drawn at random from the perfect cell, and the difference is added to the initial-state shift. A defect's cell is aligned with the perfect one on the levels of the half of the atoms that lie furthest from the defect. The atoms described are any hydroxyl's O, the nearest metal to any H on metal and, where electrons are trapped, the nearby metal or pair of metals whose spheres gain most s electrons in r²SCAN. Beside an H, those must also match the metals that hold the electrons in our DFT code. If that leaves no O or no metal, the most changed one is added, which is that within 4 Å whose 1s level the defect moves most, up or down. In, Ga and Zn count as bonded to O within 2.65, 2.35 and 2.5 Å, and to H within 2.45, 2.2 and 2.25, and H to O within 1.3.", "film's_making": "The film is modelled by 7 cubic, periodic and stoichiometric cells of 174 atoms, with no surface and no hydrogen of their own. A learned potential cooled each from a melt, at 10 K/ps from 1,900 to 700 K, at no pressure. 1 more of this film's cells was dropped for beginning to crystallise. r²SCAN relaxed the cells to zero pressure, though a cube keeps a shear stress of about 1 GPa, and aged them: it put a vacancy (neutral, and +2) or a proton at each O, or a hydride beside each metal atom, relaxed, undid that and relaxed again, and kept any form that was over 0.04 eV lower with no O–O or metal–metal bond. A wider search can still find lower ones. A sputtered or ALD film isn't made so, and its structure may differ.", "known_errors": "An initial-state shift can have the wrong sign beside a defect: in our first 450 or so defects, r²SCAN's hole added 0.4 to 1.0 eV at a hydroxyl, and took 0.3 to 1.0 eV from a metal with trapped electrons, 0.2 ± 0.1 from a hydride's metal and 0.1 ± 0.2 from an O beside a vacancy. Beside a charged defect that was alone, with no free carriers, the shifts would be roughly 0.2 eV higher for each positive charge and lower for each negative one, which can be 100% of them, and that isn't added. The few drawn atoms leave the zero of the shifts with a hole unsure by about 0.04 eV, or 8% of a shift of 0.5 eV. In five defects' cells, a cutoff of 600 eV or four k-points moved r²SCAN's shifts by at most 0.01 eV, or 2% of their mean size. Between gases, such shifts were within about 5% of those of PySCF with all electrons, though each metal had only two or three gases. No larger cell was tried, and no second code has repeated a film.", "lab_check": "Against hydroxyls' measured O 1s shifts in eight crystalline hydroxides and oxyhydroxides, r²SCAN's were 14% (0.16 eV) off on average, mostly too small, which passes our bar of 25%. LAK's and HSE06's were 12% off. In amorphous InGaZnO₄, ZnGa₂O₄ and ZnAl₂O₄, seven separations of O 1s from a metal's line, less the same in that metal's own oxide, were 92% (0.23 eV) off in r²SCAN, which misses that bar, though the sources themselves scatter by 0.1 to 0.3 eV. The shifts of metal–metal bonds in GaSe and InSe had the right sign and were 33% too small, but are too few for a test. No shift at a vacancy or a hydride was checked.", "series": "XPS shifts: pairs of H in oxygen vacancies in amorphous In–Ga–Zn oxide (In:Ga:Zn = 4:1:1)", "cell": {"name": "cell 7, site 169", "atoms_with_no_defect": "In48 Ga12 Zn12 O102", "side_Å": 13.24, "film's_density_g/cm³": 6.37}, "charge": "+2", "hydrogen_is": "one H on metal and a hydroxyl", "metals_about_the_vacant_site_in_the_perfect_film": "In4", "atoms_within_4_Å_of_the_defect_or_described_below,_by_their_numbers_in_this_cell,_xyz_in_Å": "the vacant site: 0.19 -0.21 -0.28; H 173: 0.00 0.00 0.00; H 174: 3.04 -1.85 -1.18; O 131: 3.59 -2.25 -0.46; O 151: 1.94 -0.88 -2.32; In 1: -1.54 0.87 -0.82; In 45: -0.84 -0.69 1.71; In 8: 2.77 -4.23 -0.57; In 33: 0.16 -1.88 -2.12; In 20: 2.54 0.66 -0.97; O 167: -1.75 -1.04 -1.80; In 35: 5.63 -1.23 -0.74; O 92: 0.80 -3.28 -0.65; O 154: -0.41 1.31 2.39; O 132: -2.69 -0.06 0.69; O 73: 4.60 0.44 -1.39; O 95: 2.66 0.06 0.99; O 144: 2.96 -4.22 -2.68; In 34: 2.71 -1.87 1.67; Ga 52: -0.05 2.72 1.23; O 94: 1.62 2.51 0.49; Zn 70: 2.96 -0.87 -4.15; O 122: 0.76 -1.71 2.52; O 82: -1.58 2.79 0.14; O 149: -0.92 1.85 -2.60; O 76: 6.09 -2.36 -2.40; Zn 71: 4.81 -3.73 -3.34; O 120: -1.77 -2.75 0.82; O 160: 2.77 -4.02 1.68; O 86: 5.70 -1.12 1.32; O 74: 4.11 -2.42 -4.70; O 87: 2.31 2.30 -2.18; In 10: -3.47 -1.74 -0.41; Ga 50: -0.69 -4.08 0.12", "atoms": [{"line": "O 1s of atom 131", "is": "a hydroxyl's O", "neighbours_(and_how_many_O_each_metal_has)": "In at 2.14 Å (5 O), In at 2.30 Å (5 O), In at 2.34 Å (5 O); H at 0.991 Å", "from_the_defect_Å": 0.99, "in_the_perfect_film": "In at 2.03 Å (4 O), In at 2.09 Å (4 O), In at 2.11 Å (5 O)", "moved_from_there_Å": 0.27, "initial-state_shift_in_r²SCAN_eV": 1.09, "of_which_the_change_from_the_perfect_film_eV": 1.37, "shift_with_the_hole_eV": {"r²SCAN": 1.75, "LAK": 1.89, "HSE06": 1.79}}, {"line": "In 3d of atom 1", "is": "the nearest metal to an H on metal", "neighbours": "O at 2.11, 2.13, 2.15, 2.15 and 2.19 Å; H at 1.95 Å; nearest metal In at 2.98 Å", "from_the_defect_Å": 1.95, "in_the_perfect_film": "O at 2.10, 2.13, 2.14, 2.16, 2.19 and 2.21 Å; nearest metal In at 2.97 Å", "moved_from_there_Å": 0.06, "initial-state_shift_in_r²SCAN_eV": 0.24, "of_which_the_change_from_the_perfect_film_eV": 0.38, "shift_with_the_hole_eV": {"r²SCAN": 0.19, "LAK": 0.15, "HSE06": 0.19}}], "other_atoms_within_4_Å": {"columns": "the atom (and its neighbours), its distance from the defect in Å, its initial-state shift in r²SCAN, and the change in that from the perfect film, in eV", "rows": ["O 151 (In2Zn) 1.85 0.52 0.87", "In 45 (5 O and 1 H, was 6 O) 2.03 0.58 0.38", "In 8 (5 O, was 4 O) 2.48 0.40 0.31", "In 33 (4 O, was 5 O) 2.48 0.83 0.58", "In 20 (5 O, was 6 O) 2.57 0.29 0.52", "O 167 (In4) 2.60 0.33 0.39", "In 35 (5 O, was 4 O) 2.70 0.29 0.29", "O 92 (In2Ga) 2.71 0.53 0.18", "O 154 (In2Ga) 2.76 0.31 0.08", "O 132 (In4) 2.78 0.27 0.17", "O 73 (In3) 2.78 0.04 0.25", "O 95 (In3) 2.79 -0.09 0.60", "O 144 (InGaZn) 2.80 -0.11 0.08", "In 34 (5 O) 2.87 0.16 0.59", "Ga 52 (4 O) 2.99 -0.06 0.07", "O 94 (In2GaZn) 3.03 0.27 0.28", "Zn 70 (5 O) 3.13 0.01 0.27", "O 122 (In3) 3.14 0.27 0.14", "O 82 (In2Ga2) 3.20 0.58 0.01", "O 149 (In4) 3.30 0.31 0.13", "O 76 (In2Zn2) 3.33 0.06 -0.06", "Zn 71 (5 O) 3.37 -0.36 0.03", "O 120 (In3Ga) 3.37 0.56 0.07", "O 160 (In3Zn, was In2Zn) 3.60 0.28 0.45", "O 86 (In2Zn) 3.73 0.23 0.11", "O 74 (In2Zn2) 3.73 -0.50 0.07", "O 87 (In2Zn) 3.80 0.01 0.34", "In 10 (6 O) 3.91 0.52 0.27", "Ga 50 (4 O) 3.99 -0.05 0.07"]}, "initial-state_shifts_in_r²SCAN_of_the_cell's_100_O_other_than_a_hydroxyl's": {"mean_change_from_the_perfect_film_of_the_18_within_4_Å_eV": 0.23, "greatest_eV": {"here": 0.88, "at_the_same_sites_in_the_perfect_film": 0.93}, "number_over_+0.8_eV": {"here": 2, "at_the_same_sites_in_the_perfect_film": 1}}, "rough_addition_to_the_shifts_beside_the_defect_if_it_were_alone,_with_no_background_or_free_carriers,_as_a_point_charge_in_the_film's_calculated_static_permittivity_eV": 0.37, "mean_seconds_for_one_hole_on_16_vCPUs,_with_the_last_two_starting_from_r²SCAN's_orbitals": {"the start in PBEsol": 236, "r²SCAN": 420, "LAK": 524, "HSE06": 2538}, "run_times": ["r²SCAN ground state, with core levels and field gradients, in VASP, 2 runs (174 to 175 atoms): 529 to 605 s each on 16 vCPUs (Intel Xeon).", "single points with a core hole in r²SCAN, then LAK, then HSE06, in VASP, 2 runs (175 atoms): 3,621 to 3,820 s each on 16 vCPUs (Intel Xeon).", "LAK ground state, with core levels and field gradients, in VASP (175 atoms): 846 s on 16 vCPUs (AMD EPYC).", "HSE06 ground state, with core levels and field gradients, in VASP (175 atoms): 2,481 s on 16 vCPUs (Intel Xeon)."]}